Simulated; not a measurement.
{"formula": "GaPSe4", "space_group": "C222_1", "property": "orbital make-up of the electronic states", "method": {"name": "r²SCAN+rVV10, with Löwdin's projections of the states", "program": "our DFT code", "known_error": "In our tests on 61 crystals, our DFT code and VASP agreed within 0.05 eV on a centre and 1 point on a share nine times in ten, but another choice of orbitals often changes a share by 10 to 60% of itself, and typically moves a centre by 0.1 eV, or by 0.3 for an early metal's d and 0.7 for a metal's p."}, "notes": ["Our DFT code projects the states on free atoms' orbitals, made orthogonal by Löwdin's method, and our own script averages over energy, so counts and shares are approximate.", "A shell's centre is the mean energy of the middle 80% of its filled states, over all its element's atoms, and its marks are the means around their 10% and 90% points. Its count includes its share of the bonds, so a formally empty shell has one too.", "Energies are from the valence-band top, and states are counted down to −17 eV. A shell may have gaps between its marks, so its centre is a mean and needn't be a level. Weight in a distant band can pull a mark far out, and the centre too.", "The shares of the highest filled and the lowest empty state are means over any states that are degenerate with them. Those within 0.3 eV can differ, since a flatter band nearby can outweigh that state.", "The rest of the states lies in shells that aren't named, such as most elements' outer s, or in no orbital, as between the atoms.", "These states are calculated without spin–orbit coupling, which would split Se 4p.", "The remaining notes are on the crystal's structure and ground state.", "The gap in r²SCAN+rVV10 is typically 20 to 30% too narrow, by our tests."], "values": {"filled_shells": {"Ga 4s": {"electrons_per_atom": 1.1, "centre_eV": -7.37, "lower_mark_eV": -13.7, "upper_mark_eV": -3.8}, "Ga 4p": {"electrons_per_atom": 1.7, "centre_eV": null, "lower_mark_eV": null, "upper_mark_eV": -1.7}, "P 3p": {"electrons_per_atom": 3.0, "centre_eV": null, "lower_mark_eV": null, "upper_mark_eV": -3.4}, "Se 4p": {"electrons_per_atom": 4.3, "centre_eV": -2.61, "lower_mark_eV": -6.4, "upper_mark_eV": -0.6}}, "shares_within_0.3_eV_of_the_valence_band_top_percent": {"Se 4p": 95, "P 3p": 1, "Ga 4p": 1, "the rest": 3}, "shares_within_0.3_eV_of_the_conduction_band_bottom_percent": {"Se 4p": 53, "Ga 4p": 12, "P 3p": 3, "Ga 4s": 1, "the rest": 31}, "shares_of_the_highest_filled_state_percent": {"Se 4p": 96, "P 3p": 1, "Ga 4p": 1, "the rest": 2}, "shares_of_the_lowest_empty_state_percent": {"Se 4p": 53, "Ga 4p": 12, "P 3p": 2, "Ga 4s": 1, "the rest": 32}}, "structure": {"cell": {"a": 8.582, "b": 8.663, "c": 8.247}, "sites": [["Ga", "4a", 0.1717, 0, 0], ["P", "4b", 0, 0.3379, 0.25], ["Se", "8c", 0.0226, 0.2102, 0.4797], ["Se", "8c", 0.2119, 0.4882, 0.2358]], "relaxed_in": "r²SCAN+rVV10", "starting_structure": "a calculated one from the Alexandria database"}, "ground_state": {"method": "r²SCAN+rVV10", "program": "our DFT code", "energy_above_hull_meV_per_atom": 51, "magnetic_order": "none"}, "notes_on_the_results": {"notes": ["Part of Ga 4p lies far down, among the s bands, which pull its lower mark down to −13.9 eV, and can pull its centre too, which comes out at −5.81 eV, so neither is given as a value.", "Part of P 3p lies far down, among the s bands, which pull its lower mark down to −13.3 eV, and can pull its centre too, which comes out at −6.64 eV, so neither is given as a value.", "The remaining notes are on the crystal's structure and ground state.", "The crystal lies 51 meV per atom above another structure of this formula, one built by analogy with a form of GaPS₄, in space group P2_1/c."]}, "run_times": {"this_property": ["Our DFT code, r²SCAN+rVV10 single point with density of states (12 atoms, 48 k-points, 567-point k-mesh for the density of states): 70 s on 16 vCPUs (Intel Xeon)."]}}